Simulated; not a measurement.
{"formula": "Ti2Nb3Ru", "space_group": "P6_3/mmc", "property": "electron–phonon coupling and superconductivity", "method": {"name": "Harmonic phonons and their coupling to the electrons by linear response in r²SCAN, without spin–orbit coupling, and then the isotropic Eliashberg equations, with an assumed μ* of 0.13, the conventional value (arXiv:cond-mat/9604124), which we take at the phonons' root mean square energy", "program": "dft", "known_error": "In our tests on 39 superconductors it gave 0.3 to 5.5 times the measured transition temperature, and typically 1.3 times, on 20 its λ was typically 1.5 times the value inferred from experiment, and a few metals that hardly superconduct, or don't, got transitions of up to 12 K."}, "notes": ["The mesh of phonons stands for a supercell 16 Å wide. The electrons' smearing of 0.4 eV, with which the phonons were calculated, can hide a weak charge-density wave.", "A transition temperature of zero means that none was found down to 0.1 K.", "Our own script gets the gap at 0 K, which is Δ and not 2Δ, from the isotropic transition by Mitrović's fit, the coherence length from that gap, and the penetration depth from λ and the plasma energy, as means over directions for a crystal without defects."], "caution": "Some of these results are doubtful; see the notes after them.", "structure": {"cell": {"a": 5.46, "c": 8.254}, "sites": [["Ti", "4f", "1/3", "2/3", 0.0614], ["Nb", "6h", 0.8307, 0.6614, 0.25], ["Ru", "2a", 0, 0, 0]], "relaxed_in": "r²SCAN", "starting_structure": "a guess, made by putting other elements into a known structure and scaling its cell"}, "values": {"electron_phonon_coupling_lambda": 0.37, "lambda_by_the_element_that_moves": {"Ti": 0.1, "Nb": 0.21, "Ru": 0.06}, "three_lowest_branches_share_of_lambda_percent": 13, "most_strongly_coupled_share_of_the_zone_that_gives_half_of_lambda_percent": 45, "superconducting_temperature_K": 0.16, "superconducting_temperature_at_other_mu_star_K": {"0.10": 0.47, "0.16": 0}, "superconducting_temperature_anisotropic_K": 0.31, "superconducting_temperature_by_mcmillans_formula_K": 0.18, "superconducting_temperature_by_allen_and_dynes_formula_K": 0.19, "superconducting_gap_meV": 0.025, "london_penetration_depth_nm": 74, "coherence_length_nm": 2200, "sommerfeld_coefficient_with_phonon_enhancement_mJ_per_K2_per_mol_of_formula_units": 10, "states_of_both_spins_at_fermi_level_per_eV_per_atom": 0.53, "plasma_energy_eV": 3.1, "root_mean_square_fermi_speed_1e6_m_per_s": 0.35, "coupling_weighted_logarithmic_mean_phonon_energy_meV": 18, "coupling_weighted_root_mean_square_phonon_energy_meV": 20, "lambda_times_mean_square_phonon_energy_meV2": 150, "phonon_energy_below_which_half_of_lambda_lies_meV": 18, "highest_phonon_energy_meV": 41}, "ground_state": {"method": "r²SCAN", "program": "dft", "energy_above_hull_meV_per_atom": 224, "magnetic_order": "none"}, "notes_on_the_results": {"notes": ["The anisotropic transition temperature is from equations that let the gap vary over the Fermi surface, and follow the density of states away from the Fermi level. At a quarter of that temperature, the middle 90% of the states at the Fermi level have gaps of 0.011 to 0.056 meV, a spread of 108% of their mean. With a transition under 1 K, that spread is unsure, and isn't among the values.", "With an eighth of the points on the mesh for the Fermi surface, λ comes out 2% lower, and the transition within 0.1 K. The full mesh's density of states is within 3% of the converged one. The phonons' own mesh wasn't refined. The phonons were calculated directly at only some of the wavevectors that would double the primitive cell, so an instability there could be missed. They are only interpolated at q = (0.5, 0, 0) and q = (0.5, 0, 0.5) in the reciprocal axes of the cell that is given."]}, "run_times": {"this_property": ["r²SCAN single point, 2 runs (12 atoms): 5 s (75 k-points) and 11 s (486 k-points) on 4 vCPUs (AMD EPYC).", "r²SCAN relaxation (12 atoms, 245 k-points, 2 steps): 15 s on 16 vCPUs (AMD EPYC).", "r²SCAN DFPT electron–phonon coupling with its ground state, Boltzmann resistivity and Eliashberg equations (12 atoms, 144 k-points, 18-point q-mesh, 3,888-point fine k- and q-mesh): 92 min on 60 vCPUs (AMD EPYC).", "Together these used 93 vCPU-hours."]}}